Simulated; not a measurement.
{"formula": "NaAgCdF4", "space_group": "Imma", "property": "refractive index and optical absorption", "method": {"name": "r²SCAN by independent particles, moved to HSE06's gap, without excitons, local fields, phonons or spin–orbit coupling", "program": "dft", "known_error": "In our tests on 54 crystals with direct gaps over 1.2 eV, it missed the refractive index measured below the gap by 3% on average, while Abbe numbers were about a quarter too high, and absorption near the edge was often only half the measured."}, "notes": ["The onsets share the error of HSE06's gap. In our tests on 80 compounds of Cu or Ag, HSE06 missed the measured gap by 0.35 eV on average, and was usually too narrow.", "The remaining notes are on the crystal's structure and ground state.", "r²SCAN puts Cu's and Ag's filled d levels too high, so such a compound's gap is typically 1 to 2 eV too narrow, and can close."], "caution": "Some of these results are doubtful; see the notes after them.", "structure": {"cell": {"a": 6.537, "b": 7.004, "c": 9.614}, "sites": [["Na", "4c", 0.25, 0.25, 0.25], ["Ag", "4e", 0, 0.25, 0.6527], ["Cd", "4a", 0, 0, 0], ["F", "8h", 0, 0.0311, 0.2266], ["F", "8i", 0.2199, 0.25, 0.0066]], "relaxed_in": "r²SCAN", "starting_structure": "a calculated one from the Alexandria database"}, "values": {"refractive_index_at_long_wavelengths": 1.51, "electronic_permittivity": 2.29, "refractive_index_at_589_nm": 1.53, "birefringence_at_long_wavelengths": 0.005, "birefringence_at_589_nm": 0.004, "abbe_number": 46, "onset_of_direct_absorption_at_1_per_μm_eV": 4.0, "onset_above_band_gap_eV": 0.43, "onset_of_direct_absorption_at_10_per_μm_eV": 6.62, "direct_absorption_at_589_nm_per_μm": 0, "efficiency_of_an_ideal_solar_cell_0.5_μm_thick_by_direct_absorption_percent": 0.3}, "ground_state": {"method": "r²SCAN", "program": "dft", "energy_above_hull_meV_per_atom": 53, "magnetic_order": "none"}, "notes_on_the_results": {"notes": ["Every transition is moved up by 1.51 eV, which makes the least direct gap 3.62 eV, as in HSE06. The band gap in HSE06 is 3.57 eV, and without phonons nothing is absorbed between the two.", "The transition across r²SCAN's least direct gap, at Γ, is weak: its Kane energy 2|p|²/m is 0.08 eV, as a mean over polarisations (0.00 along a, 0.00 along b and 0.25 along c). The first transition at that point whose mean Kane energy is 1 eV or more lies 2.90 eV higher.", "Direct absorption that is under 1 per μm, but can still matter in a thick piece, begins at the least direct gap of 3.62 eV.", "Some polarisation reaches 1 per μm at 3.86 eV, and at 4.09 eV all of them do, a spread of 0.23 eV. By axis, it is first reached at 4.09 eV along a, 3.94 eV along b and 3.86 eV along c.", "Up to 11 eV, the mean ε₂, smoothed by 0.1 eV, has peaks of 1.2 at 8.2 eV and 1.3 at 9.6 eV.", "Spin–orbit coupling, which is left out, narrows the least direct gap by 0.15 eV, and may move the onsets by as much."]}, "run_times": {"this_property": ["HSE06 single point with band energies (14 atoms, 48 k-points, bands at 3 k-points): 20 s on 16 vCPUs (Intel Xeon).", "r²SCAN single point with independent-particle optics (14 atoms, 72 k-points, 36-point k-mesh for the optics, 122 bands, k·p interpolation between the k-points): 73 s on 4 vCPUs (Intel Xeon).", "r²SCAN single point with independent-particle optics (14 atoms, 72 k-points, 1 k-point for the optics, 22 empty bands): 23 s on 4 vCPUs (Intel Xeon).", "Together these used 12 vCPU-minutes."]}}